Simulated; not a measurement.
{"formula": "La6Rh2Ir", "space_group": "P2_1/c", "property": "Mössbauer parameters", "of": {"nucleus": "193Ir"}, "method": {"name": "r²SCAN", "program": "dft", "known_error": "These runs use's own PAW data, which differ from the ground state's."}, "notes": ["Spin–orbit coupling is left out, which can move the gradients at and beside Ir. In our tests it moved some heavy elements' by next to nothing, and Bi's in Bi₂Se₃ by over half.", "Where the asymmetry is near 1, the signs and Vzz's axis say little."], "values": {"sites": {"Ir": {"isomer_shift_mm_per_s": 3.9, "quadrupole_splitting_mm_per_s": -1.69, "Vzz_1e21_V_per_m2": -9.57, "asymmetry": 0.96, "Vzz_axis": "at 72° to its shortest bond (to La)"}}}, "structure": {"cell": {"a": 7.035, "b": 7.407, "c": 12.467, "beta": 120.46}, "sites": [["La", "4e", 0.0687, 0.0763, 0.2431], ["La", "4e", 0.2737, 0.6848, 0.0921], ["La", "4e", 0.3916, 0.1817, 0.0653], ["Rh", "4e", 0.3275, 0.105, 0.7902], ["Ir", "2a", 0, 0, 0]], "relaxed_in": "r²SCAN", "starting_structure": "a calculated one from the Alexandria database"}, "ground_state": {"method": "r²SCAN", "program": "dft", "energy_above_hull_meV_per_atom": 37, "magnetic_order": "none"}, "notes_on_the_results": {"notes": ["The parameters are for atoms at rest. Velocities are for the γ ray of 73 keV. The splitting has the sign of eQVzz, for the ground level's tabulated quadrupole moment Q of +751 mb (Stone, IAEA, INDC(NDS)-0833, 2021).", "By Löwdin's projections in the DFT code, Ir's d orbitals hold 8.07 electrons, and dxy + dx²−y² − (dxz + dyz)/2 − dz² is +0.01, with z along the axis of Vzz. These counts move charge from anions to cations, so they compare only between sites with like neighbours, and to about 0.03 electron. A positive imbalance makes Vzz more positive, but uneven p orbitals, which aren't counted, often outweigh it.", "The isomer shift is against Ir metal, from the density at the nucleus by a straight line that is fitted to the measured shifts of 7 sites. So few sites make the known error itself unsure, and five of them are complex ions, which we calculated in salts of our own choice."]}, "run_times": {"this_property": ["r²SCAN single point with electric field gradients (18 atoms, 350 k-points): 2.1 min on 16 vCPUs (Intel Xeon).", "r²SCAN single point with electric field gradients on a coarser k-mesh as a check (18 atoms, 168 k-points): 80 s on 4 vCPUs (Intel Xeon).", "r²SCAN single point (18 atoms, 168 k-points): 43 s on 16 vCPUs (AMD EPYC).", "Together these used 51 vCPU-minutes."]}}